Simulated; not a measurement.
{"formula": "Sr3Nd2UAs6", "space_group": "C2/m", "property": "band gap", "method": {"name": "HSE06, without phonons or spin–orbit coupling, but for the values that name the coupling", "program": "our DFT code", "known_error": "We have no test on a narrow gap among heavy atoms with 4f electrons in the core, and in our tests on 56 compounds of Tl, Pb or Bi, HSE06 without spin–orbit coupling missed the measured gap by 0.5 eV on average, and was usually too wide."}, "notes": ["Real 4f levels can lie within the gap, and absorb light below it.", "Coordinates of k are in the reciprocal axes of the conventional cell.", "The remaining notes are on the crystal's structure and ground state.", "Nd is calculated as trivalent, with its 4f electrons held in the core, so their moment and levels are left out. Its PAW file is pslibrary's, regenerated with an added f projector that was set by agreement with VASP.", "The ground state's values with spin–orbit coupling are our DFT code's without it, plus the changes that VASP finds in r²SCAN, since our DFT code can't add it with our PAW files that hold 4f electrons in the core."], "caution": "The crystal's structure or ground state is in some doubt; see the notes after the results.", "values": {"band_gap_eV": 1.16, "gap_type": "indirect", "valence_top_at": "zone-boundary point k = (0, 1, 0.5)", "conduction_bottom_at": "zone-boundary point k = (0, 1, 0)", "least_direct_gap_eV": 1.2, "least_direct_gap_at": "zone-boundary point k = (0, 1, 0.5)", "band_gap_with_spin_orbit_eV": 1.03, "least_direct_gap_with_spin_orbit_eV": 1.09}, "structure": {"cell": {"a": 7.408, "b": 12.821, "c": 7.535, "beta": 109.19}, "sites": [["Sr", "2a", 0, 0, 0], ["Sr", "4g", 0, 0.3289, 0], ["Nd", "4h", 0, 0.166, 0.5], ["U", "2d", 0, 0.5, 0.5], ["As", "4i", 0.2641, 0, 0.7216], ["As", "8j", 0.2298, 0.3439, 0.7224]], "relaxed_in": "r²SCAN+rVV10", "starting_structure": "a calculated one from the Alexandria database"}, "ground_state": {"method": "r²SCAN+rVV10", "program": "our DFT code", "energy_above_hull_meV_per_atom": 36, "band_gap_eV": 0.63, "band_gap_with_spin_orbit_eV": 0.5, "magnetic_order_without_4f_moments": "none"}, "notes_on_the_results": {"notes": ["The gap with spin–orbit coupling is HSE06's, less the 0.13 eV that the coupling takes from the gap in VASP's r²SCAN on this structure. That is only an estimate, and may be too wide, since VASP's band edges weren't searched for. The least direct gap with it is estimated in the same way. The coupling can't be added in our DFT code, since our PAW files with 4f electrons in the core are only scalar-relativistic.", "The coupling changes the ground state's gap by at most a third, and on average narrows its direct gaps by under a third of the least one, so the bands are taken not to be inverted by it.", "The remaining notes are on the crystal's structure and ground state.", "The ground state's band edges weren't searched for again with spin–orbit coupling, so its gap with that may be too wide."]}, "run_times": {"this_property": ["Our DFT code, HSE06 single point with band energies (12 atoms, 60 k-points, bands at 7 k-points): 13 min on 32 vCPUs (Intel Xeon)."]}}